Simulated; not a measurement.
{"formula": "Th2AlSi2", "space_group": "Immm", "property": "electric field gradients and quadrupole couplings", "method": {"name": "r²SCAN", "program": "dft", "known_error": "In our tests on 74 crystals, 83 quadrupole couplings of various elements lay typically 10% from the measured ones, and within 25% four times in five, though small ones can be far off."}, "notes": ["The gradients are for atoms at rest. Vzz is the tensor's principal value of largest size. A coupling is the size of eQVzz/h, for the isotope's tabulated quadrupole moment Q (Stone, IAEA, INDC(NDS)-0833, 2021).", "Spin–orbit coupling is left out, which can move the gradients at and beside Th. In our tests it moved some heavy elements' by next to nothing, and Bi's in Bi₂Se₃ by over half.", "We haven't compared a gradient at Th with measurement, so the known error doesn't cover it."], "caution": "Some of these results are doubtful; see the notes after them.", "structure": {"cell": {"a": 4.133, "b": 5.926, "c": 9.124}, "sites": [["Th", "4i", 0, 0, 0.2841], ["Al", "2b", 0, 0.5, 0.5], ["Si", "4g", 0, 0.2912, 0]], "relaxed_in": "r²SCAN", "starting_structure": "a calculated one from the Alexandria database"}, "values": {"sites": {"Th": {"Vzz_1e21_V_per_m2": 15.9, "asymmetry": 0.43, "isotope": "229Th", "quadrupole_coupling_size_MHz": 1199, "highest_NQR_line_MHz": 348}, "Al": {"Vzz_1e21_V_per_m2": -2.72, "asymmetry": 0.25, "Vzz_axis": "along c", "isotope": "27Al", "quadrupole_coupling_size_MHz": 9.64, "highest_NQR_line_MHz": 2.86}, "Si": {"Vzz_1e21_V_per_m2": -3.36, "asymmetry": 0.96}}}, "ground_state": {"method": "r²SCAN", "program": "dft", "energy_above_hull_meV_per_atom": 0, "magnetic_order": "none"}, "notes_on_the_results": {"notes": ["By Löwdin's projections, Al's p orbital along the axis of Vzz holds 0.89 electrons, and the two across it 0.64 each on average. These counts move charge from anions to cations, so they compare only between sites with like neighbours, and to about 0.03 electron. In our tests such counts followed large changes of a gradient, but not always those of about 10%.", "At Th and Si, a coarser mesh of k-points may change the gradient by up to a quarter, or by 0.04 × 10²¹ V/m² where it is small.", "Where the asymmetry is near 1, Vzz's sign and axis say little."]}, "run_times": {"this_property": ["r²SCAN single point with electric field gradients (5 atoms, 3,600 k-points): 11 s on 16 vCPUs (Intel Xeon).", "r²SCAN single point with electric field gradients (5 atoms, 1,728 k-points): 25 s on 4 vCPUs (Intel Xeon).", "r²SCAN single point (5 atoms, 864 k-points): 22 s on 4 vCPUs (Intel Xeon).", "Together these used 6.1 vCPU-minutes."]}}